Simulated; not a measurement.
{"formula": "K2ReBr4Cl2", "space_group": "C2/m", "property": "magnetic ground state among collinear orders", "method": {"name": "r²SCAN+rVV10", "program": "dft", "known_error": "On insulators without a U in our tests, it told rightly whether a magnet has a net moment or is an antiferromagnet in 124 of 135, missed measured ordered moments by 0.4 μB on average, and gave an order to 9 of 22 that really have none. Its competing phases and elements may have used any of our builds. Put on one zero, their energies agreed within 0.13 meV per atom in nine of ten, but about one magnetic run in fifty ended in another state."}, "notes": ["The moments are spins alone, and a site's is that within a sphere whose radius is about 0.4 of its atom's shortest bond. That holds only a third to three quarters of a 4d or 5d ion's spin.", "The values with spin–orbit coupling rest on a further run, with no atom moved and the spins started along c. All the others leave it out.", "Without a U, the gap in r²SCAN+rVV10 of a compound with moments on an open d shell can be several times too narrow.", "With spin–orbit coupling a gap in r²SCAN+rVV10 is usually too narrow, so it needn't be nearer the real one than the gap without.", "The magnetic orders were compared without spin–orbit coupling, which is strong on Re, and can change which is lowest."], "caution": "Some of these results are doubtful; see the notes after them.", "values": {"magnetic_order": "antiferromagnetic", "kind_of_order_is_decided_in_this_method": true, "net_moment_μB_per_formula_unit": 0.0, "site_moments_μB": {"Re": [1.82, -1.82], "Br": [0.03, -0.03], "Cl": [0.06, -0.06]}, "with_spin_orbit": {"sizes_of_spin_moments_μB": {"Re": 1.78}}, "without_it_on_the_same_k_points": {"sizes_of_spin_moments_μB": {"Re": 1.82}}, "list_of_orders": [{"order": "the ground state's order (spins opposed in half of the Re–Re pairs at 7.05 Å, half at 7.09 Å and all at 7.39 Å)", "energy_meV_per_magnetic_atom": -15.5}, {"order": "spins opposed in all of the Re–Re pairs at 7.05 Å, all at 7.09 Å and none at 7.39 Å", "energy_meV_per_magnetic_atom": -14.0}, {"order": "spins opposed in half of the Re–Re pairs at 7.05 Å, half at 7.09 Å and none at 7.39 Å", "energy_meV_per_magnetic_atom": -12.4}, {"order": "spins opposed in none of the Re–Re pairs at 7.05 Å, all at 7.09 Å and all at 7.39 Å", "energy_meV_per_magnetic_atom": -11.0}, {"order": "parallel spins", "energy_meV_per_magnetic_atom": 0}]}, "structure": {"cell": {"a": 12.206, "b": 7.235, "c": 7.389, "beta": 127.74}, "sites": [["K", "4i", 0.2482, 0, 0.7704], ["Re", "2a", 0, 0, 0], ["Br", "8j", 0.0288, 0.2448, 0.2688], ["Cl", "4i", 0.241, 0, 0.1922]], "relaxed_in": "r²SCAN+rVV10", "starting_structure": "a calculated one from the Alexandria database"}, "ground_state": {"method": "r²SCAN+rVV10", "program": "dft", "energy_above_hull_meV_per_atom": 1}, "notes_on_the_results": {"notes": ["By their coarse meshes of k-points, the list's energies can be several meV off.", "Spins are opposed in half of the Re–Re pairs at 7.05 Å and in half at 7.09 Å. The spins form alternating (1 1 −1) layers, 5.2 Å apart. With its spins parallel, the net moment is 3.00 μB per formula unit, which counts the spin outside the spheres too.", "This is the lowest state found from seven collinear starts. The list's distances and energies, per Re, are from rougher runs with fewer k-points, on the structure relaxed from parallel spins. With the full k-points, and relaxed only where that promised a gain, this state lies 15.4 meV per Re below parallel spins. Relaxing this order promised next to no gain, so its structure is the one to which the parallel start relaxed. The list leaves out further states, from −9.7 up."]}}